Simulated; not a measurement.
{"formula": "Ag3PO4", "space_group": "P-43n", "property": "relaxed structure and ground state", "method": {"name": "revPBE", "program": "dft", "in_general": "The crystal is relaxed with density functional theory in a plane-wave PAW code, using revPBE, a GGA functional, with spin. DFT starts from a learned potential's guess (PET-MAD or PET-OMat) where that lies near the starting structure, and from the starting structure too where the guess goes far. A few collinear magnetic orders are tried wherever a moment survives, and the relaxation keeps the starting symmetry unless such an order lowers it. All this is at 0 K, for perfectly ordered crystals, without zero-point energy, spin–orbit coupling, a Hubbard U or long-range dispersion forces."}, "structure": {"cell": {"a": 6.195}, "sites": [["Ag", "6c", 0.25, 0.5, 0], ["P", "2a", 0, 0, 0], ["O", "8e", 0.1468, 0.1468, 0.1468]], "relaxed_in": "revPBE", "starting_structure": "a measured one from the Crystallography Open Database", "before_relaxation": {"space_group": "P-43n", "cell": {"a": 6.026}, "sites": [["Ag", "6c", 0.25, 0.5, 0], ["P", "2a", 0, 0, 0], ["O", "8e", 0.1486, 0.1486, 0.1486]]}}, "values": {"volume_Å3_per_atom": 14.86, "density_g_per_cm3": 5.85, "formation_energy_eV_per_atom": -0.953, "band_gap_eV": 0.23, "least_direct_gap_eV": 0.35, "magnetic_order": "none"}, "measured": ["Measured at an unlisted temperature: a = 6.026 Å (Masse et al., Zeitschrift für Kristallographie 144, 76, 1976; COD 1007043). The relaxed volume is 8.7% larger. In the measured cell, the relaxed fractional coordinates put every atom within 0.02 Å of its measured place."], "notes_on_the_results": {"notes": ["Relaxed Ag₃PO₄: space group P-43n, 16 atoms in the primitive cell, 14.86 Å³ per atom, 5.85 g/cm³", "Neighbours: Ag has 4 O at 2.45 Å and 2 Ag at 3.10 Å [AgO₄, with angles of 94 and 150°]. P has 4 O at 1.58 Å. O has 1 P at 1.58 Å and 3 Ag at 2.45 Å.", "Formation energy: −0.953 eV per atom, from fcc Ag (space group Fm-3m), black P (space group Cmce; measured enthalpies usually start from red P or else from white P, which lies higher) and O₂ molecules.", "Magnetism: no moments. No lower state came from starting with parallel or opposed spins.", "Band gap (revPBE): 0.23 eV, indirect, from M to Γ. The least direct gap is 0.35 eV, at Γ."]}, "run_times": {"this_calculation": ["revPBE single point, 5 runs (16 atoms): from 9 s (54 k-points, light settings) to 19 s (54 k-points, spin-polarised) on 4 vCPUs (Intel Xeon), summing to 73 s.", "revPBE relaxation (16 atoms, 5×5×5 k-mesh, 5 steps): 20 s on 4 vCPUs (Intel Xeon).", "revPBE single point with band energies, 3 runs (16 atoms, 5×5×5 k-mesh): from 10 s (bands at 6 k-points) to 19 s (bands at 36 k-points) on 4 vCPUs (Intel Xeon), summing to 44 s.", "Together these used 9.1 vCPU-minutes."]}}